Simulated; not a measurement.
{"material": "amorphous Sn₅₁Ge₂₉W₂₀ oxide", "nominal_atomic_percent": {"Ge": 9.06, "O": 68.75, "Sn": 15.94, "W": 6.25}, "how_its_cells_were_made": "The learned potential PET-MAD-S 1.6 cooled 6 melts of about 100 atoms (starting temperature 3500 to 4000 K) at 77 to 88 K/ps, with its pressure corrected to DFT's, to 45% of their starting temperature, and then to 300 K in a few ps. VASP, in r²SCAN+rVV10 without spin, then relaxed each glass's atoms and volume at 0 K. Springs kept the hot anions from pairing. So fast a quench leaves more disorder than a real glass has, and the composition may really crystallise or unmix.", "cell": "Number 4 of 6. One cell's values scatter about the glass's.", "atoms_in_the_cell": {"Ge": 9, "O": 68, "Sn": 16, "W": 6}, "structure": {"method": "A learned potential's quench, last relaxed in r²SCAN+rVV10 by our DFT code.", "cubic_cell_side_angstrom": 11.257, "positions_angstrom": {"Ge": [[10.29, 3.21, 6.97], [10.42, 10.88, 4.89], [7.69, 0.7, 5.68], [9.96, 9.67, 8.94], [10.22, 10.12, 0.69], [3.7, 1.37, 4.56], [4.01, 8.62, 7.21], [0.53, 5.71, 7.73], [3.57, 7.25, 9.92]], "O": [[9.3, 0.14, 6.13], [4.47, 5.76, 10.03], [6.95, 9.63, 10.58], [1.14, 4.45, 4.08], [7.88, 4.05, 1.55], [9.42, 9.28, 1.95], [0.02, 6.26, 9.3], [1.72, 5.04, 1.57], [8.84, 6.34, 3.33], [3.54, 10.71, 0.86], [10.0, 9.13, 4.59], [4.9, 1.76, 3.29], [5.95, 6.29, 3.92], [3.02, 6.49, 3.64], [10.67, 0.08, 8.98], [2.08, 1.5, 10.68], [11.21, 2.71, 0.37], [6.24, 2.87, 7.99], [7.54, 11.18, 4.12], [7.83, 4.86, 5.77], [10.8, 2.44, 5.56], [11.14, 2.69, 8.55], [0.09, 9.08, 8.01], [3.13, 10.1, 7.06], [4.45, 8.11, 2.25], [9.49, 7.32, 6.79], [9.3, 0.32, 0.5], [7.74, 0.61, 9.53], [8.45, 9.43, 8.19], [3.94, 7.94, 5.56], [0.34, 7.01, 1.8], [1.74, 4.47, 7.52], [7.07, 7.21, 1.07], [7.23, 5.77, 8.42], [10.22, 5.22, 0.5], [10.29, 4.95, 7.06], [8.83, 2.78, 10.8], [1.85, 2.04, 2.37], [6.01, 9.04, 4.08], [6.84, 7.37, 6.11], [3.89, 3.09, 8.92], [5.1, 4.97, 6.75], [2.09, 1.75, 4.98], [8.81, 2.49, 7.56], [0.29, 7.13, 4.22], [10.27, 3.27, 2.71], [0.57, 10.3, 5.87], [6.59, 1.7, 1.14], [4.04, 2.94, 0.66], [6.26, 10.37, 1.63], [2.06, 10.14, 9.69], [10.2, 9.05, 10.57], [5.05, 0.12, 9.24], [4.5, 8.58, 10.51], [4.07, 10.89, 4.47], [2.2, 7.29, 10.99], [6.22, 3.88, 10.55], [10.87, 0.53, 3.53], [1.13, 6.92, 6.64], [3.15, 7.49, 8.24], [2.34, 1.23, 7.91], [5.6, 8.78, 7.82], [0.66, 10.54, 0.98], [7.39, 2.32, 5.08], [5.52, 4.7, 2.02], [6.52, 0.22, 6.91], [4.59, 2.09, 5.99], [1.73, 4.24, 10.42]], "Sn": [[7.33, 0.14, 0.19], [7.22, 5.78, 2.37], [10.07, 7.77, 2.95], [11.1, 8.25, 6.09], [5.76, 8.61, 0.7], [5.4, 4.63, 8.73], [6.25, 3.53, 6.08], [1.89, 3.01, 8.8], [5.73, 11.11, 3.4], [0.53, 2.34, 3.84], [4.66, 1.48, 7.92], [0.76, 6.01, 11.12], [6.64, 10.26, 8.58], [9.42, 1.69, 9.27], [1.99, 3.11, 0.8], [1.41, 10.73, 7.75]], "W": [[5.76, 3.32, 0.88], [9.74, 3.57, 0.99], [7.94, 6.32, 6.84], [4.88, 7.71, 3.99], [1.42, 5.95, 3.22], [2.12, 11.03, 11.22]]}}, "density": {"method": "The volume that VASP's r²SCAN+rVV10 gave after the learned potential's quench.", "known_error": "It was 4% from the measured density (root mean square) in 45 oxide glasses and dense films.", "g_per_cm3": 5.52}, "thermal_conductivity": {"method": "Calculated by the harmonic theory of Allen and Feldman, in r²SCAN+rVV10 without spin, by our plane-wave PAW DFT code. That relaxed the cell's atoms again at its volume, to 0.003 eV/Å, and found its force constants by perturbation theory, at 500 eV and Γ. They were interpolated to 4×4×4 wavevectors, with the long-ranged forces of the Born charges. A mode's diffusivity sums its couplings to the others by the heat flux, and we gave that sum's delta function a Gaussian's standard deviation of 1.1 meV, which is four spacings of the lower half of the modes. The modes have Bose–Einstein statistics, and the structure is frozen at every temperature. Anharmonicity, the long free paths of sound waves, any electrons' heat and a film's interfaces are left out.", "known_error": "It usually reads low, and it failed its check on films. For about 55 bulk oxide glasses at room temperature, it gave a median 0.8 of the measured value, and 0.65 to 1.1 for eight in ten. About a quarter of those were measured as diffusivities, which we multiplied by our own heat capacities. For 19 oxide and nitride films the median was 0.8 too, but that range was 0.5 to 1.6, and it predicted the changes between one laboratory's films no better than assuming none. In–Zn and In–Ga–Zn oxides read 0.45 to 0.75, and no oxide of Hf or Zr could be checked. Other temperatures are nearly unchecked, and the cold values can be much lower still, as Si₃N₄'s was at 100 K.", "at_300_k_w_per_m_k": 0.545, "along_x_y_and_z_at_300_k_w_per_m_k": [0.534, 0.565, 0.536], "by_temperature_w_per_m_k": {"100 K": 0.337, "150 K": 0.423, "200 K": 0.478, "250 K": 0.517, "300 K": 0.545, "400 K": 0.582, "500 K": 0.605, "600 K": 0.618}}, "dielectric_response": {"method": "Perturbation theory in r²SCAN+rVV10 by our DFT code, on a shifted 2×2×2 mesh, with the ions' part from the harmonic modes at Γ. One soft mode can dominate that part in a cell.", "known_error": "These weren't themselves checked against measurements. In 356 oxide cells both constants were a median 2% above those of a method in VASP, whose static constant erred by about 25% against measured oxides. That one was 1.6 to 1.8 times too high for five of nine films with much La or Zr, and only 0.4 to 0.6 of the four highest measured constants, those of Nb₂O₅, SrTa₂O₆, LaLuO₃ and a bismuth borate.", "electronic_dielectric_constant": 3.54, "static_dielectric_constant": 10.5, "mean_born_charges_e": {"Ge": 3.41, "O": -1.84, "Sn": 4.08, "W": 4.9}}, "run_times": ["r²SCAN+rVV10 relaxation, perturbation theory with a field and Allen–Feldman sums in our DFT code (99 atoms): 647 s on 16 vCPUs (AMD EPYC)."]}